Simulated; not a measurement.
{"formula": "Pb4TeSe3", "space_group": "Cmmm", "property": "relaxed structure and formation energy", "method": {"name": "r²SCAN+rVV10", "program": "dft"}, "notes": ["A learned potential took the relaxation's first steps, and DFT finished it. No distortion of lower symmetry was looked for, except any that an order of spins or orbitals brings, so the crystal may be unstable against one.", "The hull is built from a list of measured and predicted phases of these elements, in the same method. Most of those were relaxed by a learned potential and then loosely by DFT, which in a few left the potential's cell as it was.", "Without spin–orbit coupling, which lowers free atoms of Tl, Pb, Bi and Po, the cohesive energy is too high.", "A label such as Pb1 counts that element's sites, in the structure's order.", "The formation energy is relative to fcc Pb, trigonal Te and trigonal Se.", "Our list of phases has no other structure of this formula, so none was compared.", "Without spin–orbit coupling, the gap in r²SCAN+rVV10 of a compound of Pb, Bi or Po can be far wider than the real one, as it is in PbTe and Bi₂Te₃.", "With spin–orbit coupling a gap in r²SCAN+rVV10 is usually too narrow, so it needn't be nearer the real one than the gap without."], "caution": "Some of these results are doubtful; see the notes after them.", "values": {"formation_energy_eV_per_atom": -0.611, "energy_above_hull_meV_per_atom": 14, "cohesive_energy_eV_per_atom": 3.49, "band_gap_eV": 0.43, "gap_is_direct": true, "least_direct_gap_eV": 0.43, "density_g_per_cm3": 8.19, "volume_Å3_per_atom": 30.23, "magnetic_order": "none", "formation_energy_with_spin_orbit_eV_per_atom": -0.509, "band_gap_with_spin_orbit_eV": 0.0, "states_at_fermi_level_with_spin_orbit_per_eV_per_atom": null, "dimensions_of_bonding": 3, "is_polar": false, "nearest_neighbours_Å": {"Pb–Se": 3.05, "Pb–Te": 3.18}, "neighbours": {"Pb1": "4 Se (2 at 3.05 and 2 at 3.12 Å) and 2 Te at 3.18 Å [PbSe₄Te₂ octahedron]", "Pb2": "5 Se (1 at 3.05 and 4 at 3.12 Å) and 1 Te at 3.18 Å [PbSe₅Te octahedron]", "Te": "6 Pb at 3.18 Å", "Se1": "6 Pb at 3.05 Å", "Se2": "6 Pb at 3.12 Å"}, "lowest_mixture_of_other_formulas": [{"formula": "PbSe", "space_group": "Fm-3m", "share_of_atoms": 0.75, "formation_energy_eV_per_atom": -0.669, "structure_is_from": "the Materials Project"}, {"formula": "PbTe", "space_group": "Fm-3m", "share_of_atoms": 0.25, "formation_energy_eV_per_atom": -0.489, "structure_is_from": "the Materials Project"}], "energy_above_that_mixture_meV_per_atom": 14}, "structure": {"cell": {"a": 8.807, "b": 12.462, "c": 4.407}, "sites": [["Pb", "4g", 0.2392, 0, 0], ["Pb", "4j", 0, 0.2448, 0.5], ["Te", "2c", 0.5, 0, 0.5], ["Se", "2d", 0, 0, 0.5], ["Se", "4e", 0.25, 0.25, 0]], "relaxed_in": "r²SCAN+rVV10", "before_relaxation": {"source": "a calculated one from the Alexandria database", "space_group": "Cmmm", "cell": {"a": 8.908, "b": 12.599, "c": 4.453}, "sites": [["Pb", "4g", 0.2393, 0, 0], ["Pb", "4j", 0, 0.245, 0.5], ["Te", "2c", 0.5, 0, 0.5], ["Se", "2d", 0, 0, 0.5], ["Se", "4e", 0.25, 0.25, 0]]}}, "notes_on_the_results": {"notes": ["The values with spin–orbit coupling rest on a further run, with no atom moved. All the others leave it out. In our tests on four compounds of Pb, formation energies lay 0.12 eV per atom below measured enthalpies on average without the coupling, and 0.03 below with it. Its states at the Fermi level have no value with spin–orbit coupling, since the mesh of k-points doesn't resolve so few.", "With a gap as narrow as this crystal's, r²SCAN+rVV10 can put the wrong valley lowest, as it does in Ge.", "Through its 2 Te and 4 Se, Pb1 shares edges with 12 Pb, and corners with 6 Pb (Pb–Se/Te–Pb 180°). Through its 1 Te and 5 Se, Pb2 shares edges with 12 Pb, and corners with 6 Pb (Pb–Se/Te–Pb 180°).", "The relaxed crystal is itself among the listed phases, one from Alexandria.", "No moments survive from a start with parallel spins.", "The band gap is direct, at the zone-boundary point k = (0, 1, 0.5). The valence bands are as high at Γ, to within 0.01 eV. Here k is in the reciprocal axes of the conventional cell.", "With spin–orbit coupling it has no gap, as the valence and conduction bands touch."], "on_the_method": {"known_error": "On compounds with a large volume per atom in our tests, it missed measured formation enthalpies by 0.06 eV per atom and volumes by 1.7% on average. Its competing phases and elements may have used any of our builds. Put on one zero, their energies agreed within 0.13 meV per atom in nine of ten, but about one magnetic run in fifty ended in another state."}}, "run_times": {"relaxation_and_ground_state": ["The learned potential PET-MAD, first guess at the structure, which DFT may not use (8 atoms): 11 s on 4 vCPUs (AMD EPYC).", "r²SCAN+rVV10 single point, 2 runs (8 atoms): 7 s (54 k-points) and 11 s (45 k-points, spin-polarised) on 4 vCPUs.", "r²SCAN+rVV10 relaxation, 2 runs (8 atoms): 7 s (80 k-points, 6 steps) and 10 s (144 k-points, 5 steps) on 16 vCPUs (Intel Xeon).", "r²SCAN+rVV10 single point with band energies (8 atoms, 96 k-points, bands at 88 k-points): 6 s on 16 vCPUs (Intel Xeon).", "r²SCAN+rVV10 single point with band energies (8 atoms, 96 k-points, bands at 8 k-points): 8 s on 4 vCPUs (AMD EPYC).", "r²SCAN+rVV10+SOC single point with band energies, 2 runs (8 atoms, 54 k-points): 10 s (bands at 9 k-points) and 26 s (with a search for the band edges over many further k-points) on 16 vCPUs.", "r²SCAN+rVV10+SOC single point with density of states (8 atoms, 105 k-points, 840-point k-mesh for the density of states): 67 s on 16 vCPUs (AMD EPYC).", "Together these used 36 vCPU-minutes."]}}